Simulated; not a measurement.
{"formula": "C10H8CoN14", "space_group": "C2/c", "property": "electric field gradients and quadrupole couplings", "method": {"name": "r²SCAN+rVV10", "program": "dft", "known_error": "In our tests on 74 crystals, none a known magnet or with a U, 83 quadrupole couplings lay typically 10% from the measured ones, but small ones can be far off, and in four salts with nearly degenerate d orbitals Fe's Mössbauer splittings were mostly 1.6 to 3 times too large."}, "notes": ["The gradients are for atoms at rest. Vzz is the tensor's principal value of largest size. A coupling is the size of eQVzz/h, for the isotope's tabulated quadrupole moment Q (Stone, IAEA, INDC(NDS)-0833, 2021). A site's number counts its element's sites in the structure's order.", "The gradients are those of the magnetic state, whose order, uneven filling of the orbitals or slight distortion can give a site a gradient or an asymmetry that the structure's symmetry forbids. Where it makes a site's atoms differ, the largest is given. An NQR line leaves out the hyperfine field of that order, which would split it.", "Our tests had no ²H, and no ¹⁴N in a molecule. Where water or a CH₃, NH₃ or NH₄ group turns, a measured coupling is an average, and can be far smaller.", "The remaining notes are on the crystal's structure and ground state.", "Without a U, the gap in r²SCAN+rVV10 of a compound with moments on an open d shell can be several times too narrow.", "r²SCAN+rVV10 can choose the wrong magnetic order, or give one to a crystal that really has none."], "caution": "Some of these results are doubtful; see the notes after them.", "structure": {"cell": {"a": 14.563, "b": 8.767, "c": 13.333, "beta": 119.99}, "sites": [["Co", "4c", 0.25, 0.25, 0], ["C", "8f", 0.0297, 0.1154, 0.8939], ["C", "8f", 0.0483, 0.0025, 0.6522], ["C", "8f", 0.0811, 0.1749, 0.4116], ["C", "8f", 0.1307, 0.4212, 0.7561], ["C", "8f", 0.1385, 0.4377, 0.1167], ["N", "8f", 0.0242, 0.143, 0.1448], ["N", "8f", 0.087, 0.4847, 0.6552], ["N", "8f", 0.1101, 0.3207, 0.425], ["N", "8f", 0.1312, 0.076, 0.9446], ["N", "8f", 0.1594, 0.0685, 0.4553], ["N", "8f", 0.1587, 0.3575, 0.8435], ["N", "8f", 0.1754, 0.3667, 0.0719], ["H", "8f", 0.0129, 0.2359, 0.8905], ["H", "8f", 0.0526, 0.401, 0.3945], ["H", "8f", 0.132, 0.033, 0.6972], ["H", "8f", 0.1875, 0.3542, 0.4655]], "relaxed_in": "r²SCAN+rVV10", "starting_structure": "a measured one from the Crystallography Open Database"}, "values": {"sites": {"Co": {"Vzz_1e21_V_per_m2": -11.3, "asymmetry": 0.97, "isotope": "59Co", "quadrupole_coupling_size_MHz": 115, "highest_NQR_line_MHz": 22.1}, "C1": {"Vzz_1e21_V_per_m2": -2.1, "asymmetry": 0.88}, "C2": {"Vzz_1e21_V_per_m2": 3.89, "asymmetry": 0.34}, "C3": {"Vzz_1e21_V_per_m2": 2.51, "asymmetry": 0.16}, "C4": {"Vzz_1e21_V_per_m2": -2.57, "asymmetry": 0.07}, "C5": {"Vzz_1e21_V_per_m2": -2.54, "asymmetry": 0.07}, "N1": {"Vzz_1e21_V_per_m2": -9.23, "asymmetry": 0.18, "isotope": "14N", "quadrupole_coupling_size_MHz": 4.56, "highest_NQR_line_MHz": 3.63}, "N2": {"Vzz_1e21_V_per_m2": 7.97, "asymmetry": 0.41, "isotope": "14N", "quadrupole_coupling_size_MHz": 3.94, "highest_NQR_line_MHz": 3.36}, "N3": {"Vzz_1e21_V_per_m2": -7.16, "asymmetry": 0.36, "isotope": "14N", "quadrupole_coupling_size_MHz": 3.54, "highest_NQR_line_MHz": 2.97}, "N4": {"Vzz_1e21_V_per_m2": -9.73, "asymmetry": 0.14, "isotope": "14N", "quadrupole_coupling_size_MHz": 4.81, "highest_NQR_line_MHz": 3.77}, "N5": {"Vzz_1e21_V_per_m2": -8.52, "asymmetry": 0.56, "isotope": "14N", "quadrupole_coupling_size_MHz": 4.21, "highest_NQR_line_MHz": 3.75}, "N6": {"Vzz_1e21_V_per_m2": -2.67, "asymmetry": 0.98, "isotope": "14N", "quadrupole_coupling_size_MHz": 1.32, "highest_NQR_line_MHz": 1.31}, "N7": {"Vzz_1e21_V_per_m2": 2.75, "asymmetry": 0.93, "isotope": "14N", "quadrupole_coupling_size_MHz": 1.36, "highest_NQR_line_MHz": 1.33}, "H1": {"Vzz_1e21_V_per_m2": 2.84, "asymmetry": 0.09, "isotope": "2H", "quadrupole_coupling_size_MHz": 0.196, "highest_NQR_line_MHz": 0.152}, "H2": {"Vzz_1e21_V_per_m2": 3.44, "asymmetry": 0.16, "isotope": "2H", "quadrupole_coupling_size_MHz": 0.238, "highest_NQR_line_MHz": 0.188}, "H3": {"Vzz_1e21_V_per_m2": 2.76, "asymmetry": 0.05, "isotope": "2H", "quadrupole_coupling_size_MHz": 0.19, "highest_NQR_line_MHz": 0.145}, "H4": {"Vzz_1e21_V_per_m2": 3.1, "asymmetry": 0.19, "isotope": "2H", "quadrupole_coupling_size_MHz": 0.214, "highest_NQR_line_MHz": 0.171}}}, "ground_state": {"method": "r²SCAN+rVV10", "program": "dft", "energy_above_hull_meV_per_atom": 269, "magnetic_order": "antiferromagnetic", "kind_of_order_is_decided_in_this_method": false}, "notes_on_the_results": {"notes": ["By Löwdin's projections, Co's d orbitals hold 7.22 electrons, and dxy + dx²−y² − (dxz + dyz)/2 − dz² is −0.46, with z along the axis of Vzz. These counts move charge from anions to cations, so they compare only between sites with like neighbours, and to about 0.03 electron. A positive imbalance makes Vzz more positive, but uneven p orbitals, which aren't counted, often outweigh it.", "Where the asymmetry is near 1, Vzz's sign and axis say little.", "The remaining notes are on the crystal's structure and ground state.", "The magnetic order is undecided, since the lowest states are too close to rank with confidence.", "The gap depends on the order: in r²SCAN+rVV10 and on the same k-points, another state, with a net moment of 3.0 μB per formula unit, has a gap that is 0.28 eV narrower."]}, "run_times": {"this_property": ["r²SCAN+rVV10 single point with electric field gradients (66 atoms, 63 k-points, spin-polarised): 2.8 min on 16 vCPUs (AMD EPYC).", "r²SCAN+rVV10 single point (66 atoms, 63 k-points, spin-polarised): 3.7 min on 16 vCPUs (AMD EPYC).", "Together these used 1.7 vCPU-hours."]}}